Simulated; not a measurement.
{"formula": "Nb3Pt", "space_group": "Pm-3n", "property": "plasma frequency and Fermi velocity", "method": {"name": "r²SCAN", "program": "The DFT code and BoltzTraP2 26.3.1", "known_error": "In our tests on 28 metals, its plasma frequencies missed the measured ones by 13% in the median and were mostly too high, most of all in the magnets Fe and FeSn, at 1.7 and 2.6 times the measured."}, "notes": ["BoltzTraP2 interpolated the bands from 910 irreducible k-points. The sums over the Fermi surface are at 300 K, without spin–orbit coupling. The plasma frequency is Drude's, unscreened. All electrons are taken to have one mean free path λ, which isn't calculated. Correlations that make electrons heavier are left out."], "values": {"plasma_frequency_eV": 2.72, "rms_fermi_velocity_1e5_m_per_s": 1.84, "resistivity_times_mean_free_path_1e-16_ohm_m2": 13.8}, "structure": {"cell": {"a": 5.171}, "sites": [["Nb", "6c", 0.25, 0, 0.5], ["Pt", "2a", 0, 0, 0]], "relaxed_in": "r²SCAN", "starting_structure": "a measured one from the Crystallography Open Database"}, "ground_state": {"method": "r²SCAN", "program": "dft", "energy_above_hull_meV_per_atom": 0, "magnetic_order": "none"}, "run_times": {"this_property": ["r²SCAN single point with band energies, 3 runs (8 atoms, 500 k-points): from 6 s (bands at 70 k-points) to 11 s (bands at 168 k-points) on 4 vCPUs (AMD EPYC), summing to 24 s.", "r²SCAN single point with band energies, 6 runs (8 atoms, 500 k-points): from 8 s (bands at 320 k-points) to 31 s (bands at 910 k-points) on 16 vCPUs, summing to 95 s.", "BoltzTraP2, band interpolation and Boltzmann transport, 5 runs (8 atoms, 7 bands): from 4 s (35 irreducible k-points) to 20 s (910 irreducible k-points) on 4 vCPUs (AMD EPYC), summing to 49 s.", "Together these used 30 vCPU-minutes."]}}